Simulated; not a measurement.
{"formula": "Bi3WO7", "space_group": "C2", "property": "band gap and magnetic moments under pressure", "method": {"name": "r²SCAN+U (U = 3 eV on W), from cells of slightly less and more volume with the shape and atoms relaxed, at 0 K", "program": "dft", "known_error": "In our tests of r²SCAN on nine mostly stiff crystals without moments, the gap's dE/d ln V was on average 1.0 eV from the measured one and its dE/dP 7 meV per GPa, though a soft crystal's error per GPa can be many times that, and those tests say nothing of a magnet's slopes."}, "notes": ["The slopes leave out spin–orbit coupling, which can change them.", "The remaining notes are on the crystal's structure and ground state.", "The gap in r²SCAN+U may be too narrow, but a U on Mo or W can also open a gap in a crystal that is really a metal.", "The magnetic orders were compared without spin–orbit coupling, which is strong on W, and can change which is lowest.", "r²SCAN+U can choose the wrong magnetic order, or give one to a crystal that really has none.", "A U can give moments to a compound with one d electron that really has none, as it does the metal SrVO₃, and VO₂, whose ions really pair.", "With a U, an order of the d orbitals can distort a crystal far more than it really does."], "caution": "Some of these results are doubtful; see the notes after them.", "values": {"gap_slope_with_pressure_meV_per_GPa": null, "gap_slope_with_log_volume_eV": null, "least_direct_gap_slope_with_log_volume_eV": -1.11, "log_moment_slope_with_log_volume": 0.14, "hydrostatic_bulk_modulus_GPa": 103}, "structure": {"cell": {"a": 7.762, "b": 11.046, "c": 7.621, "beta": 91.01}, "sites": [["Bi", "4c", 0.0474, 0, 0.2488], ["Bi", "4c", 0.2338, 0.26, 0.0205], ["Bi", "4c", 0.2386, 0.7418, 0.4927], ["W", "4c", 0.0055, 0.4909, 0.2504], ["O", "2a", 0, 0.1515, 0], ["O", "2a", 0, 0.4211, 0], ["O", "2a", 0, 0.891, 0], ["O", "2b", 0, 0.1589, 0.5], ["O", "2b", 0, 0.5284, 0.5], ["O", "2b", 0, 0.8774, 0.5], ["O", "4c", 0.1587, 0.6077, 0.1958], ["O", "4c", 0.1646, 0.3529, 0.2881], ["O", "4c", 0.202, 0.61, 0.7779], ["O", "4c", 0.2058, 0.3786, 0.7202]], "relaxed_in": "r²SCAN+U (U = 3 eV on W)", "starting_structure": "a calculated one from the Alexandria database"}, "ground_state": {"method": "r²SCAN+U", "program": "dft", "energy_above_hull_meV_per_atom": 80, "band_gap_eV": 1.68, "band_gap_with_spin_orbit_eV": 1.25, "magnetic_order": "antiferromagnetic"}, "notes_on_the_results": {"notes": ["With 2% less and more volume (steps of 0.02 in ln V), and the shape and atoms relaxed, in the same magnetic order, the pressure changes by +2.21 and −1.92 GPa, which is a bulk modulus of 103 GPa. Each 1% of volume changes a by 0.48%, b by 0.33% and c by 0.19%, and the angles too.", "The r²SCAN+U gap changes by −27 meV when squeezed and by −24 meV when stretched. Those make no single slope, as the bottom of the conduction bands moves to another k-point when squeezed. The squeezed side alone gives a dE/d ln V of 1.35 eV and the stretched side −1.19, and neither counts as a result.", "The least direct gap changes by +20 meV when squeezed and by −24 meV when stretched, so its dE/d ln V is −1.11 eV and its dE/dP is 10.7 meV per GPa.", "The integral of the spin density's size, which is 0.10 μB per atom, changes by −0.30% when squeezed and by +0.28% when stretched, so d ln m/d ln V is 0.14.", "A small strain leads to a lower energy, so the structure may be unstable, and these results are for it with its symmetry kept.", "The remaining notes are on the crystal's structure and ground state.", "The crystal's relaxation began in space group C222_1 with 22 atoms in the primitive cell, and didn't keep that symmetry.", "The ground state's band edges weren't searched for again with spin–orbit coupling, so its gap with that may be too wide."]}, "run_times": {"this_property": ["r²SCAN+U relaxation in a fixed cell, 9 runs (44 atoms, 75 k-points, spin-polarised): from 95 s (4 steps) to 5.4 min (7 steps) on 16 vCPUs, summing to 26 min.", "r²SCAN+U single point with band energies, 3 runs (44 atoms, 75 k-points, spin-polarised): from 56 s (bands at 35 k-points) to 1.9 min (bands at 25 k-points) on 16 vCPUs (AMD EPYC), summing to 4.6 min.", "Together these used 8.3 vCPU-hours."]}}